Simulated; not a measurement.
{"formula": "K4NpS5", "space_group": "I4/m", "property": "magnetic ordering temperature, exchange couplings and magnons", "method": {"name": "r²SCAN+rVV10 fit to collinear orders' energies, with a classical Monte Carlo", "program": "The DFT code and UppASD 6.0.2", "known_error": "Our tests had too few crystals with such spins to give its error."}, "notes": ["The couplings are from the energies of collinear orders, with the relaxed crystal held. 10 runs were made, in cells of up to 40 atoms. The k-meshes have 20 to 50 points.", "The Curie–Weiss temperature is much rougher than an ordering temperature, and can have the wrong sign where couplings compete.", "With the same couplings, quantum spins S would have mean-field and Curie–Weiss temperatures (S + 1)/S times as large as these classical ones.", "The remaining notes are on the crystal's structure and ground state.", "A partly filled 5f shell has several states in r²SCAN, and a calculation can end in one that is up to 0.1 eV per atom above the lowest, with another gap and another ranking of the magnetic orders.", "The ground state's moments on neptunium are the spins alone, without the orbital moments that spin–orbit coupling brings. The real moments on neptunium, and their order, may be quite different, or they may vanish.", "r²SCAN puts the filled 5f levels of neptunium too high and the empty ones too low, so the real gap may be much wider than r²SCAN's.", "With spin–orbit coupling a gap in r²SCAN+rVV10 is usually too narrow, so it needn't be nearer the real one than the gap without.", "r²SCAN+rVV10 can choose the wrong magnetic order, or give one to a crystal that really has none."], "caution": "Some of these results are doubtful; see the notes after them.", "structure": {"cell": {"a": 9.736, "c": 5.877}, "sites": [["K", "8h", 0.1956, 0.4057, 0], ["Np", "2a", 0, 0, 0], ["S", "2b", 0, 0, 0.5], ["S", "8h", 0.0817, 0.7571, 0]], "relaxed_in": "r²SCAN+rVV10", "starting_structure": "a calculated one, made by putting other elements into a structure from the Materials Project or the Crystallography Open Database and relaxing it with the learned potential PET-OMat"}, "values": {"neel_temperature_K": null}, "ground_state": {"method": "r²SCAN+rVV10", "program": "dft", "energy_above_hull_meV_per_atom": 121, "magnetic_order": "antiferromagnetic"}, "notes_on_the_results": {"notes": ["Because of the f moments of Np, none of the figures below is given as a value.", "They are fitted to E = −Σ J e·e over pairs of unit vectors, so a positive J favours parallel spins. There are 2 couplings, out to 7.5 Å, which take in those of longer bonds. The fit misses the energies by 0.17 meV per spin, where those energies span 13 meV per spin. So large a misfit could hide weak couplings that matter, so the results are rough. The spins are Np 1.0 μB, as their shares of the net moment when all are parallel. Spin–orbit coupling is left out, and the functional describes the f moments of Np badly, so what follows may be far from the truth.", "The chief couplings in meV, each with the first atom's number of such neighbours and how their spins lie: Np–Np −5.99 (2 at 5.88 Å, opposed), −0.19 (8 at 7.49 Å, half opposed).", "All of one atom's couplings add up to: Np +12.0 meV. In such a sum each counts as positive where it favours this order. In the model, parallel spins lie 13 meV per spin above this order, with the structure held.", "This order isn't quite stable in the model, but cooling it in UppASD finds nothing that is lower by a thousandth of its energy.", "In a classical Monte Carlo (UppASD) it orders at 1.1 K, against 46 K in mean field. Its couplings of over a twentieth of the strongest join the spins only into chains. The Monte Carlo's figure then rests on what little holds the order together, and on the shape of the sample that was simulated, so it isn't given as a value. Whether and where the real crystal orders would also depend on quantum fluctuations and on the anisotropy, which is left out. The Curie–Weiss temperature is −52 K for these classical spins.", "Magnons, by UppASD's linear spin-wave theory without anisotropy: their band is 26 meV wide, and long waves travel at 22 km/s in the fastest direction. The long waves' speed in the slowest direction couldn't be settled.", "The remaining notes are on the crystal's structure and ground state.", "The crystal's relaxation moved far from the starting structure."]}, "run_times": {"this_property": ["r²SCAN+rVV10 single point, 10 runs (spin-polarised): from 34 s (20 atoms, 50 k-points) to 2.6 min (40 atoms, 20 k-points) on 16 vCPUs, summing to 12 min.", "UppASD, classical Heisenberg Monte Carlo temperature scan with the model's ground state and spin waves (2 spins and 10 couplings per cell, supercells of some thousands of spins): 27 s on 16 vCPUs (AMD EPYC).", "Together these used 3.4 vCPU-hours."]}}